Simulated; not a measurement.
{"formula": "Na2Mg3H8", "space_group": "C2/m", "property": "band gap", "method": {"name": "HSE06, without phonons or spin–orbit coupling, but for the values that name the coupling", "program": "dft", "known_error": "In our tests on crystals other than halides to which it gave 4 to 6 eV, HSE06 missed 14 measured band gaps by 0.4 eV on average, nearly always too narrow, and 28 edges of absorption by as much, either way."}, "notes": ["HSE06's band edges were sought on its k-mesh, at points where the ground state's bands lie at or near their edges, and where its own levels pointed to a narrower gap. So a place that symmetry doesn't fix is usually taken from those bands, and is only rough.", "Coordinates of k are in the reciprocal axes of the conventional cell."], "values": {"band_gap_eV": 4.8, "gap_type": "indirect", "valence_top_at": "zone-boundary point k = (1, 0, 0)", "conduction_bottom_at": "Γ", "least_direct_gap_eV": 5.11, "least_direct_gap_at": "near k = (0.86, 0, −0.46)", "band_gap_with_spin_orbit_eV": 4.8}, "structure": {"cell": {"a": 10.968, "b": 6.069, "c": 5.086, "beta": 110.7}, "sites": [["Na", "4i", 0.2837, 0, 0.8465], ["Mg", "2a", 0, 0, 0], ["Mg", "4h", 0, 0.2612, 0.5], ["H", "4i", 0.0961, 0, 0.413], ["H", "4i", 0.3944, 0, 0.5513], ["H", "8j", 0.1037, 0.2175, 0.8925]], "relaxed_in": "r²SCAN", "starting_structure": "a calculated one from the Alexandria database"}, "ground_state": {"method": "r²SCAN", "program": "dft", "energy_above_hull_meV_per_atom": 9, "band_gap_eV": 4.27, "magnetic_order": "none"}, "notes_on_the_results": {"notes": ["Spin–orbit coupling doesn't change the gap in r²SCAN on this structure, and so is taken not to change HSE06's."]}, "run_times": {"this_property": ["HSE06 single point with band energies (13 atoms, 32 k-points, bands at 7 k-points): 7 s on 16 vCPUs (AMD EPYC).", "r²SCAN+SOC single point with band energies (13 atoms, 60 k-points, with a search for the band edges over many further k-points): 5 s on 16 vCPUs (AMD EPYC).", "Together these used 3.2 vCPU-minutes.", "Of these, the runs added for a study of the band edges with spin–orbit coupling (methods run: r²SCAN+SOC) used 80 vCPU-seconds.", "A calculation may also rest on runs that weren't added for it."]}}